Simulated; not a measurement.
{"formula": "Mg2GeSiN4", "space_group": "Pmn2_1", "property": "large polarons", "method": {"name": "r²SCAN, by Fröhlich's model and Feynman's solution of it, from the band masses, the Born charges and the vibrations at Γ", "program": "dft", "known_error": "In our tests on six simple semiconductors and halides, the electrons' coupling lay within 20% of the value that follows from measurements in five (listed by Devreese, arXiv:cond-mat/0004497) and was half of it in CuCl (whose measured phonon we took from memory), and holes, edges of d or f bands and compounds of Pb, Bi or Po weren't tested."}, "notes": ["Masses are in electron masses, at the polar phonons' energy from each band edge, and α is the Fröhlich coupling. The model leaves out short-range forces, which can trap a carrier whatever its α.", "The remaining notes are on the crystal's structure and ground state.", "The gap in r²SCAN is typically 20 to 30% too narrow, by our tests."], "structure": {"cell": {"a": 6.137, "b": 5.701, "c": 5.083}, "sites": [["Mg", "4b", 0.2497, 0.1688, 0], ["Ge", "2a", 0, 0.3494, 0.4904], ["Si", "2a", 0, 0.657, 0.99], ["N", "2a", 0, 0.377, 0.1261], ["N", "2a", 0, 0.6393, 0.6487], ["N", "4b", 0.2395, 0.8121, 0.0858]], "relaxed_in": "r²SCAN", "starting_structure": "a calculated one from the Alexandria database"}, "values": {"electron_frohlich_coupling": 0.725, "electron_polaron_binding_meV": 72, "electron_polaron_mass_m_e": 0.37, "hole_frohlich_coupling": 2.17, "hole_polaron_binding_meV": 220, "hole_polaron_mass_m_e": 3.6, "mean_longitudinal_polar_phonon_meV": 98}, "ground_state": {"method": "r²SCAN", "program": "dft", "energy_above_hull_meV_per_atom": 55, "magnetic_order": "none"}, "notes_on_the_results": {"notes": ["ε∞ is 4.40 and ε₀ is 8.46, and 1/ε∞ − 1/ε₀, as a mean over directions, is 0.109. The longitudinal polar modes that screen most lie between 66 and 118 meV.", "Electrons, at Γ: the conductivity mass is 0.32, and α uses ⟨√m⟩² = 0.32. Summed over the polar modes, α is 0.72, and with a mean phonon of 98 meV the length √(ħ/2mω) is 11.1 Å. The polaron is bound by 71.9 meV, and its mass is 0.37.", "Holes, at Γ: the conductivity mass is 1.7, and α uses ⟨√m⟩² = 2.9. Summed over the polar modes, α is 2.17, and with a mean phonon of 98 meV the length √(ħ/2mω) is 3.7 Å. The polaron is bound by 220 meV, and its mass is 3.6. With the band's anisotropy, the coupling adds to the polaron's mass, to first order, as α = 3.63 would in a round band. By direction and band, the masses run from about 0.56 to 75 or more, so one mass stands for them only roughly. So heavy a carrier, with so short a length, may really be a small polaron, which this model doesn't describe. Many carriers would lie further from the edge than the band was followed, so the conductivity mass and the polaron's mass are rough.", "Each band within 0.12 eV of an edge is calculated out to 0.4 Å⁻¹ from it, and interpolated smoothly between the calculated directions. The conductivity mass is from the carriers' mean squared speed in those bands, by Boltzmann's weights. Their kT is set to two fifths of the phonons' energy, so that a parabolic band's current would be carried at that energy.", "For the coupling and the range of masses, a band is taken as a parabola in each direction, which understates α and the polaron's mass where it flattens further out. Where it doesn't reach the phonons' energy, the parabola is fitted where it comes nearest to that, and is rough. In the coupling, a split-off band counts by its Boltzmann factor at 300 K, or is left out if it's over 0.04 eV away and flat in some direction. A polaron's mass is the conductivity mass times the factor that Feynman's whole solution gives for the ellipsoid that best fits its band."]}, "run_times": {"this_property": ["r²SCAN DFPT Γ-point phonons, permittivity and Born charges with their ground state (16 atoms, 54 k-points, further k-points of its own for the field's response): 78 s on 4 vCPUs (AMD EPYC 9R45).", "r²SCAN single point with band energies, 2 runs (16 atoms, 54 k-points): 20 s (bands at 56 k-points) and 58 s (bands at 169 k-points) on 4 vCPUs.", "Together these used 10 vCPU-minutes."]}}